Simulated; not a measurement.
{"formula": "Cs2Na12Te7", "space_group": "P-6", "property": "relaxed structure and formation energy", "method": {"name": "r²SCAN+rVV10", "program": "dft"}, "notes": ["A learned potential took the relaxation's first steps, and DFT finished it. No distortion of lower symmetry was looked for, except any that an order of spins or orbitals brings, so the crystal may be unstable against one.", "The values with spin–orbit coupling rest on a further run, with no atom moved. All the others leave it out.", "The hull is built from a list of measured and predicted phases of these elements, in the same method. Most of those were relaxed by a learned potential and then loosely by DFT, which in a few left the potential's cell as it was.", "A label such as Cs1 counts that element's sites, in the structure's order.", "The formation energy is relative to bcc Cs, bcc Na and trigonal Te.", "Our list of phases has no other structure of this formula, so none was compared.", "The gap in r²SCAN+rVV10 is typically 20 to 30% too narrow, by our tests.", "With spin–orbit coupling a gap in r²SCAN+rVV10 is usually too narrow, so it needn't be nearer the real one than the gap without."], "structure": {"cell": {"a": 12.511, "c": 4.924}, "sites": [["Cs", "1a", 0, 0, 0], ["Cs", "1d", "1/3", "2/3", 0.5], ["Na", "3j", 0.0962, 0.3957, 0], ["Na", "3j", 0.3903, 0.2101, 0], ["Na", "3k", 0.0519, 0.7692, 0.5], ["Na", "3k", 0.5526, 0.1192, 0.5], ["Te", "1e", "2/3", "1/3", 0], ["Te", "3j", 0.0749, 0.6333, 0], ["Te", "3k", 0.2659, 0.0437, 0.5]], "relaxed_in": "r²SCAN+rVV10", "before_relaxation": {"source": "a calculated one from the Alexandria database", "space_group": "P-6", "cell": {"a": 12.707, "c": 4.98}, "sites": [["Cs", "1a", 0, 0, 0], ["Cs", "1d", "1/3", "2/3", 0.5], ["Na", "3j", 0.096, 0.3947, 0], ["Na", "3j", 0.391, 0.2114, 0], ["Na", "3k", 0.0522, 0.7683, 0.5], ["Na", "3k", 0.5497, 0.1177, 0.5], ["Te", "1e", "2/3", "1/3", 0], ["Te", "3j", 0.0752, 0.6326, 0], ["Te", "3k", 0.2652, 0.0437, 0.5]]}}, "values": {"formation_energy_eV_per_atom": -1.143, "energy_above_hull_meV_per_atom": 0, "cohesive_energy_eV_per_atom": 2.7, "band_gap_eV": 2.5, "gap_is_direct": true, "least_direct_gap_eV": 2.5, "density_g_per_cm3": 3.57, "volume_Å3_per_atom": 31.79, "magnetic_order": "none", "formation_energy_with_spin_orbit_eV_per_atom": -1.138, "band_gap_with_spin_orbit_eV": 2.33, "least_direct_gap_with_spin_orbit_eV": 2.33, "dimensions_of_bonding": 3, "is_polar": false, "nearest_neighbours_Å": {"Na–Te": 3.0, "Cs–Te": 3.92}, "neighbours": {"Cs1": "6 Te at 3.95 Å [CsTe₆ trigonal prism]", "Cs2": "6 Te at 3.92 Å [CsTe₆ trigonal prism]", "Na1 and Na3": "4 Te at 3.09 to 3.23 Å [NaTe₄ tetrahedron, angles 102 to 115°]", "Na2": "4 Te (1 at 3.00, 1 at 3.05 and 2 at 3.09 Å) [NaTe₄ tetrahedron, angles 98 to 114°]", "Na4": "5 Te (1 at 3.22, 2 at 3.38 and 2 at 3.48 Å) [NaTe₅ square pyramid]", "Te1": "9 Na (3 at 3.00 and 6 at 3.38 Å)", "Te2": "7 Na at 3.05 to 3.48 Å and 2 Cs at 3.92 Å", "Te3": "7 Na at 3.09 to 3.23 Å and 2 Cs at 3.95 Å"}, "shortest_distances_of_other_pairs_Å": {"Na–Na": 3.41}, "lowest_mixture_of_other_formulas": [{"formula": "Na2Te", "space_group": "Fm-3m", "share_of_atoms": 0.714, "formation_energy_eV_per_atom": -1.104, "structure_is_from": "the Materials Project"}, {"formula": "CsNaTe", "space_group": "P4/nmm", "share_of_atoms": 0.286, "formation_energy_eV_per_atom": -1.241, "structure_is_from": "the Materials Project"}], "energy_above_that_mixture_meV_per_atom": 0}, "notes_on_the_results": {"notes": ["Through their 4 Te, Na1 and Na3 each share edges with 5 Na, and corners with 14 Na (Na–Te–Na 102 to 146°). Through its 4 Te, Na2 shares edges with 7 Na, and corners with 12 Na (Na–Te–Na 105 to 146°). Through its 5 Te, Na4 shares edges with 11 Na, and corners with 12 Na (Na–Te–Na 112 to 140°). That count leaves out Cs.", "The relaxed crystal is itself among the listed phases, one from Alexandria.", "No moments survive from a start with parallel spins.", "The band gap is direct, at Γ."], "on_the_method": {"known_error": "On compounds with a large volume per atom in our tests, it missed measured formation enthalpies by 0.06 eV per atom and volumes by 1.7% on average. Its competing phases and elements may have used any of our builds. Put on one zero, their energies agreed within 0.13 meV per atom in nine of ten, but about one magnetic run in fifty ended in another state."}}, "run_times": {"relaxation_and_ground_state": ["The learned potential PET-MAD, first guess at the structure, which DFT may not use (21 atoms): 11 s on 4 vCPUs (AMD EPYC).", "r²SCAN+rVV10 single point, 2 runs (21 atoms): 12 s (16 k-points) and 70 s (20 k-points, spin-polarised) on 4 vCPUs (Intel Xeon).", "r²SCAN+rVV10 single point (21 atoms, 72 k-points): 20 s on 16 vCPUs (Intel Xeon).", "r²SCAN+rVV10 relaxation (21 atoms, 20 k-points, 4 steps): 14 s on 16 vCPUs (Intel Xeon).", "r²SCAN+rVV10 single point with band energies (21 atoms, 20 k-points, bands at 40 k-points): 28 s on 16 vCPUs (Intel Xeon).", "r²SCAN+rVV10 single point with band energies (21 atoms, 20 k-points, bands at 3 k-points): 17 s on 4 vCPUs (Intel Xeon).", "r²SCAN+rVV10+SOC single point with band energies, 2 runs (21 atoms, 16 k-points): 83 s (with a search for the band edges over many further k-points) and 93 s (bands at 9 k-points) on 16 vCPUs (Intel Xeon).", "Together these used 71 vCPU-minutes."]}}